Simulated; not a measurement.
{"formula": "Pd8AuSb2", "space_group": "C2/m", "property": "Bader charges", "method": {"name": "r²SCAN, with Bader's analysis of the density", "program": "our DFT code", "known_error": "In our tests on over 100 crystals, our DFT code's and VASP's mean charges of an element differed by 0.01 e in the median, and by about 0.3 e at most, in perchlorates, where our DFT code's match a calculation with all the electrons."}, "notes": ["Sites are numbered by element in the order of the structure's list, and are given only where an element's atoms differ by 0.05 e or more.", "A Bader charge is not an oxidation state: in a salt it's usually smaller, and in an alloy it also counts how the atoms share the space.", "Our own script averages the atoms' charges, and gives any maximum of the density on a bond between two like atoms of a non-metal or metalloid to those atoms.", "Electrons between the atoms, as in an electride, count as an atom's unless the density has a maximum there.", "The values leave out spin–orbit coupling."], "values": {"mean_charges_e": {"Pd": -0.14, "Au": -0.22, "Sb": 0.68}, "charges_of_unlike_sites_e": {"Pd1": -0.15, "Pd2": -0.18, "Pd3": -0.15, "Pd4": -0.1}, "mean_basin_volumes_Å3": {"Pd": 16.1, "Au": 18.5, "Sb": 16.9}}, "structure": {"cell": {"a": 14.632, "b": 4.067, "c": 6.518, "beta": 111.1}, "sites": [["Pd", "4i", 0.0909, 0, 0.4597], ["Pd", "4i", 0.1742, 0, 0.9234], ["Pd", "4i", 0.3454, 0, 0.7749], ["Pd", "4i", 0.4641, 0, 0.2625], ["Au", "2a", 0, 0, 0], ["Sb", "4i", 0.2967, 0, 0.3293]], "relaxed_in": "r²SCAN", "starting_structure": "a calculated one from the Alexandria database"}, "ground_state": {"method": "r²SCAN", "program": "our DFT code", "energy_above_hull_meV_per_atom": 39, "magnetic_order": "none"}, "run_times": {"this_property": ["Our DFT code, r²SCAN single point with Bader charges (11 atoms, 512 k-points): 18 s on 16 vCPUs (AMD EPYC)."]}}